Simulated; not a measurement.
{"formula": "Ni7Pt3", "space_group": "C2/m", "property": "electric field gradients and quadrupole couplings", "method": {"name": "r²SCAN", "program": "our DFT code", "known_error": "These runs use our DFT code's usual PAW data, as the ground state did."}, "notes": ["The gradients are for atoms at rest. Vzz is the tensor's principal value of largest size. A coupling is the size of eQVzz/h, for the isotope's tabulated quadrupole moment Q (Stone, IAEA, INDC(NDS)-0833, 2021). A site's number counts its element's sites in the structure's order.", "Spin–orbit coupling is left out, which can move the gradients at and beside Pt. In our tests it moved some heavy elements' by next to nothing, and Bi's in Bi₂Se₃ by over half.", "The gradients are those of the magnetic state, whose order, uneven filling of the orbitals or slight distortion can give a site a gradient or an asymmetry that the structure's symmetry forbids. Where it makes a site's atoms differ, the largest is given. An NQR line leaves out the hyperfine field of that order, which would split it.", "The remaining notes are on the crystal's structure and ground state.", "r²SCAN can give a metal moments that are too large, or that the real one lacks, and can choose the wrong order."], "caution": "Some of these results are doubtful; see the notes after them.", "values": {"sites": {"Ni1": {"Vzz_1e21_V_per_m2": -2.05, "asymmetry": 0.5, "isotope": "61Ni", "quadrupole_coupling_size_MHz": 8.05, "highest_NQR_line_MHz": 4.19}, "Ni2": {"Vzz_1e21_V_per_m2": 1.02, "asymmetry": 0.61, "isotope": "61Ni", "quadrupole_coupling_size_MHz": 3.98, "highest_NQR_line_MHz": 2.11}, "Ni3": {"Vzz_1e21_V_per_m2": 0.42, "asymmetry": 0.38, "isotope": "61Ni", "quadrupole_coupling_size_MHz": 1.65, "highest_NQR_line_MHz": 0.845}, "Ni4": {"Vzz_1e21_V_per_m2": -0.58, "asymmetry": 0.6, "isotope": "61Ni", "quadrupole_coupling_size_MHz": 2.28, "highest_NQR_line_MHz": 1.2}, "Pt1": {"Vzz_1e21_V_per_m2": 2.34, "asymmetry": 0.96, "Vzz_axis": "towards a neighbouring Ni"}, "Pt2": {"Vzz_1e21_V_per_m2": 3.49, "asymmetry": 0.44, "Vzz_axis": "at 50° to its shortest bond (to Ni)"}}}, "structure": {"cell": {"a": 13.182, "b": 3.666, "c": 5.146, "beta": 102.18}, "sites": [["Ni", "2a", 0, 0, 0], ["Ni", "4i", 0.1991, 0, 0.5997], ["Ni", "4i", 0.4003, 0, 0.6956], ["Ni", "4i", 0.4024, 0, 0.1966], ["Pt", "2c", 0, 0, 0.5], ["Pt", "4i", 0.1963, 0, 0.1089]], "relaxed_in": "r²SCAN", "starting_structure": "a calculated one from the Alexandria database"}, "ground_state": {"method": "r²SCAN", "program": "our DFT code", "energy_above_hull_meV_per_atom": 5, "magnetic_order": "ferromagnetic"}, "notes_on_the_results": {"notes": ["By Löwdin's projections in our DFT code, Pt1's d orbitals hold 9.08 electrons, and dxy + dx²−y² − (dxz + dyz)/2 − dz² is 0.00, with z along the axis of Vzz; Pt2's d orbitals hold 9.06 electrons, and dxy + dx²−y² − (dxz + dyz)/2 − dz² is −0.02, with z along the axis of Vzz. These counts move charge from anions to cations, so they compare only between sites with like neighbours, and to about 0.03 electron. A positive imbalance makes Vzz more positive, but uneven p orbitals, which aren't counted, often outweigh it.", "The gradient at Pt1 and Pt2 is what is left of large parts that cancel.", "The gradient at Ni1, Ni2, Ni3 and Ni4 is less sure than the known error says. In our repeats of gradients over 0.3 × 10²¹ V/m² that passed our other checks, our DFT code's and VASP's sizes differed by over a quarter at 17 of 48 sites of Ni, against 4% of the sites of most other elements.", "At Ni1, Ni2, Ni3 and Ni4, a coarser mesh of k-points may change the gradient by up to a quarter, or by 0.04 × 10²¹ V/m² where it is small.", "We haven't compared a gradient at Pt1 and Pt2 with measurement, so the known error doesn't cover it.", "Where the asymmetry is near 1, Vzz's sign and axis say little."]}, "run_times": {"this_property": ["Our DFT code, r²SCAN single point with electric field gradients (10 atoms, 3,600 k-points, spin-polarised): 7.4 min on 16 vCPUs (Intel Xeon).", "Our DFT code, r²SCAN single point with electric field gradients on a coarser k-mesh as a check (10 atoms, 1,600 k-points, spin-polarised): 3.0 min on 16 vCPUs (Intel Xeon).", "Our DFT code, r²SCAN single point (10 atoms, 768 k-points, spin-polarised): 1.8 min on 16 vCPUs (AMD EPYC).", "Together these used 3.2 vCPU-hours."]}}